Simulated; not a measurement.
{"formula": "Mg3Cr4(PO4)6", "space_group": "P-1", "property": "Bader charges", "method": {"name": "r²SCAN+U (U = 1 eV on Cr), with Bader's analysis of the density", "program": "our DFT code", "known_error": "In our tests on over 100 crystals, our DFT code's and VASP's mean charges of an element differed by 0.01 e in the median, and by about 0.3 e at most, in perchlorates, where our DFT code's match a calculation with all the electrons."}, "notes": ["Sites are numbered by element in the order of the structure's list, and are given only where an element's atoms differ by 0.05 e or more.", "A Bader charge is not an oxidation state: in a salt it's usually smaller, and in an alloy it also counts how the atoms share the space.", "Our own script averages the atoms' charges, and gives any maximum of the density on a bond between two like atoms of a non-metal or metalloid to those atoms.", "The remaining notes are on the crystal's structure and ground state.", "In our tests on oxides, the gap in r²SCAN with a U missed measured ones by 0.5 eV on average, and was about as often too wide as too narrow.", "r²SCAN+U can choose the wrong magnetic order, or give one to a crystal that really has none."], "structure": {"cell": {"a": 6.281, "b": 7.864, "c": 9.25, "alpha": 105.18, "beta": 108.15, "gamma": 101.58}, "sites": [["Mg", "1a", 0, 0, 0], ["Mg", "2i", 0.2839, 0.8098, 0.2904], ["Cr", "2i", 0.0508, 0.716, 0.5232], ["Cr", "2i", 0.3821, 0.4593, 0.1101], ["P", "2i", 0.0939, 0.5963, 0.8338], ["P", "2i", 0.2252, 0.1471, 0.7668], ["P", "2i", 0.3914, 0.234, 0.3669], ["O", "2i", 0.0119, 0.1876, 0.6577], ["O", "2i", 0.0708, 0.5484, 0.6543], ["O", "2i", 0.1159, 0.7914, 0.9171], ["O", "2i", 0.1205, 0.536, 0.1599], ["O", "2i", 0.2082, 0.9465, 0.7027], ["O", "2i", 0.2231, 0.1994, 0.9408], ["O", "2i", 0.2458, 0.2863, 0.4648], ["O", "2i", 0.2677, 0.0383, 0.2371], ["O", "2i", 0.3154, 0.5426, 0.9186], ["O", "2i", 0.3728, 0.7633, 0.5066], ["O", "2i", 0.4493, 0.3714, 0.2856], ["O", "2i", 0.4568, 0.2657, 0.7694]], "relaxed_in": "r²SCAN+U (U = 1 eV on Cr)", "starting_structure": "a calculated one from the Open Quantum Materials Database"}, "values": {"mean_charges_e": {"Mg": 1.78, "Cr": 1.98, "P": 3.9, "O": -1.53}, "charges_of_unlike_sites_e": {"O1": -1.54, "O2": -1.47, "O3": -1.59, "O4": -1.54, "O5": -1.49, "O6": -1.53, "O7": -1.49, "O8": -1.63, "O9": -1.47, "O10": -1.55, "O11": -1.49, "O12": -1.54}, "mean_basin_volumes_Å3": {"Mg": 5.0, "Cr": 7.8, "P": 2.7, "O": 13.9}}, "ground_state": {"method": "r²SCAN+U", "program": "our DFT code", "energy_above_hull_meV_per_atom": 0, "magnetic_order": "antiferromagnetic"}, "run_times": {"this_property": ["Our DFT code, r²SCAN+U single point with Bader charges (74 atoms, 48 k-points, spin-polarised): 3.2 min on 16 vCPUs (AMD EPYC)."]}}